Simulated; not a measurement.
{"formula": "HfB2O5", "space_group": "P2_1/c", "property": "a first look at the mean thermal expansion and, from orthorhombic up, each axis's", "method": {"name": "quasi-harmonic phonons in a learned potential, starting from the crystal as relaxed in r²SCAN", "program": "the learned potential PET-OMat", "settings": {"potential": "PET-OMat"}, "run_in": "PET-OMat", "by_quantity": ["bulk modulus: PET-OMat, Reuss's bound at 300 K, on a structure that the potential relaxed and DFT didn't", "Grüneisen parameter: PET-OMat, quasi-harmonic to first order, on a structure that the potential relaxed and DFT didn't, at 300 K", "heat capacity: PET-OMat, quasi-harmonic to first order, at constant pressure, on a structure that the potential relaxed and DFT didn't, at 300 K", "linear thermal expansion: PET-OMat, quasi-harmonic to first order, on a structure that the potential relaxed and DFT didn't, at 300 K; a mean over directions", "mean linear thermal expansion: PET-OMat, quasi-harmonic to first order, on a structure that the potential relaxed and DFT didn't; a mean over directions"], "in_general": "The potential, not DFT, relaxes the crystal, whose phonons are calculated with it pulled and pushed. Grüneisen's relation gives the expansion, at the volume of 0 K. A potential's phonons can change erratically with strain. Which axis expands most is often wrong. The potential gives the forces and stresses. Our own scripts relax the crystal and take its compliance and force constants by finite differences, phonopy interpolates those, and the scripts sum over the modes.", "caveats": ["This first-order formula was chosen here over the full quasi-harmonic one because it matched measured expansions better, and this crystal may have been among those compared."]}, "values": {"mean_linear_thermal_expansion_at_300_K_by_a_learned_potential_in_10⁻⁶/K": 4.7, "mean_linear_thermal_expansion_from_300_to_1000_K_by_a_learned_potential_in_10⁻⁶/K": 6.6, "mean_Grüneisen_parameter_at_300_K_by_a_learned_potential": 1.1, "thermal_pressure_coefficient_at_300_K_by_a_learned_potential_in_MPa/K": 2.96, "Reuss_bulk_modulus_at_300_K_by_a_learned_potential_in_GPa": "207.0 (and 217.1 at 0 K without vibrations)", "heat_capacity_at_constant_pressure_at_300_K_by_a_learned_potential_in_J/(K·mol_of_atoms)": 14.2, "thermal_expansion_along_a_at_300_K_by_a_learned_potential_in_10⁻⁶/K": null, "thermal_expansion_along_b_at_300_K_by_a_learned_potential_in_10⁻⁶/K": null, "thermal_expansion_along_c_at_300_K_by_a_learned_potential_in_10⁻⁶/K": null}, "structure": {"cell": {"a": 4.384, "b": 6.906, "c": 8.97, "beta": 90.72}, "sites": [["Hf", "4e", 0.0012, 0.1123, 0.1707], ["B", "4e", 0.4643, 0.0869, 0.6664], ["B", "4e", 0.4727, 0.7293, 0.5764], ["O", "4e", 0.2132, 0.5903, 0.8206], ["O", "4e", 0.2315, 0.5971, 0.532], ["O", "4e", 0.3051, 0.1551, 0.8082], ["O", "4e", 0.3294, 0.6047, 0.1503], ["O", "4e", 0.3471, 0.2217, 0.5547]], "relaxed_in": "r²SCAN", "starting_structure": "a calculated one from the Materials Project"}, "notes_on_the_results": {"notes": ["Thermal expansion, quasi-harmonic to first order, in the learned potential PET-OMat, which learned PBE. The potential itself relaxed the crystal, to 8.64 Å³ per atom, and every value here is for that structure, which DFT didn't relax. The phonons are on a dense mesh, with the crystal pulled and pushed a little. This tool gives the axes only where the symmetry is clearly orthorhombic or higher. It leaves out electrons, spins, defects, melting and other changes of phase, and any anharmonicity beyond the modes' shift with strain.", "At 300 K the mean linear coefficient is 4.7 × 10⁻⁶/K. The mean coefficient is 1.7 at 100 K, 3.4 at 200 K, 5.6 at 400 K, 6.2 at 500 K, 6.9 at 700 K, 7.4 at 1000 K and 7.6 at 1300 K, and averages 6.6 from 300 to 1000 K. The modes and the stiffness are kept as at 0 K, so a real crystal's coefficient usually rises further when hot.", "At 300 K the coefficient is the mean Grüneisen parameter, 1.10, times the heat capacity, 2.70 J/(K cm³), over three times the bulk modulus, 209.0 GPa by Reuss's bound, all at the volume that zero-point motion gives at 0 K. The first two multiply to the thermal pressure coefficient, by which the pressure rises at fixed volume: 2.96 MPa/K.", "The lowest third of the modes, at 236 cm⁻¹ on average and with 56% of their kinetic energy on O, have a Grüneisen parameter of 1.28, and add 2.9 × 10⁻⁶/K to the mean coefficient. For the middle third (555 cm⁻¹, 86% on O) those are 0.82 and 1.2, and for the highest (935 cm⁻¹, 54% on B) 1.07 and 0.7.", "Zero-point motion changes the static crystal's volume by +0.92%, and warming to 300 K by a further +0.22%. That takes the bulk modulus from the static crystal's 217.1 GPa to 207.0. The heat capacity at 300 K is 14.2 J/(K·mol of atoms) at constant volume, and 14.2 at constant pressure."]}, "run_times": {"this_calculation": ["The learned potential PET-OMat, relaxation (32 atoms): 18 s on 4 vCPUs (AMD EPYC).", "The learned potential PET-OMat, relaxation, and quasi-harmonic phonons in supercells (32-atom unit cell): 1.9 min on 16 vCPUs (AMD EPYC).", "Together these used 32 vCPU-minutes."]}}